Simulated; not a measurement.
{"formula": "Rb2Pa2Te5", "space_group": "Cmce", "property": "band gap", "method": {"name": "HSE06, without phonons or spin–orbit coupling", "program": "dft", "known_error": "We have no test on such magnets, and in our tests on four magnetic dioxides of actinides HSE06 missed the measured gap by 0.3 eV on average."}, "notes": ["Spin–orbit coupling, which is left out, splits the 5f bands of protactinium, and may change this gap markedly.", "HSE06 with spin–orbit coupling isn't set up here for magnets.", "Coordinates of k are in the reciprocal axes of the conventional cell.", "The remaining notes are on the crystal's structure and ground state.", "Few compounds of Pa have been made, so a missing competing phase is likelier than usual.", "A partly filled 5f shell has several states in r²SCAN, and a calculation can end in one that is up to 0.1 eV per atom above the lowest, with another gap and another ranking of the magnetic orders.", "The ground state's two gaps alone don't show whether spin–orbit coupling has inverted the bands.", "r²SCAN+rVV10 can choose the wrong magnetic order, or give one to a crystal that really has none."], "caution": "The crystal's structure or ground state is in some doubt; see the notes after the results.", "values": {"band_gap_eV": 0.52, "gap_type": "direct", "valence_top_at": "zone-boundary point k = (1, 0, 0)", "conduction_bottom_at": "zone-boundary point k = (1, 0, 0)", "least_direct_gap_eV": 0.52, "band_gap_with_spin_orbit_eV": null}, "structure": {"cell": {"a": 17.576, "b": 8.554, "c": 8.507}, "sites": [["Rb", "8d", 0.2059, 0, 0], ["Pa", "8f", 0, 0.1458, 0.3414], ["Te", "4a", 0, 0, 0], ["Te", "16g", 0.1134, 0.1492, 0.6464]], "relaxed_in": "r²SCAN+rVV10", "starting_structure": "a calculated one from the Alexandria database"}, "ground_state": {"method": "r²SCAN+rVV10", "program": "dft", "energy_above_hull_meV_per_atom": 0, "band_gap_eV": 0.12, "band_gap_with_spin_orbit_eV": 0.06, "magnetic_order": "ferromagnetic", "kind_of_order_is_decided_in_this_method": false}, "notes_on_the_results": {"notes": ["Both edges belong to the majority spin.", "The conduction bands are as low at Γ, to within 0.01 eV.", "The remaining notes are on the crystal's structure and ground state.", "The ground state's moments on protactinium are the spins alone, without the orbital moments that spin–orbit coupling brings. The real moments on protactinium, and their order, may be quite different, or they may vanish.", "The magnetic order is undecided, since the lowest states are too close to rank with confidence."]}, "run_times": {"this_property": ["HSE06 single point with band energies, 3 runs (18 atoms, 3×3×3 k-mesh, bands at 5 k-points, spin-polarised): 13 to 19 min each on 32 vCPUs (Intel Xeon), summing to 49 min.", "PBEsol+U single point, 2 runs (18 atoms, 6 k-points, spin-polarised): 44 to 99 s each on 4 vCPUs (Intel Xeon).", "PBEsol+U search for the lowest filling of the orbitals (18 atoms, 6 k-points, spin-polarised, light settings): 3.7 min on 4 vCPUs (Intel Xeon).", "Together these used 27 vCPU-hours."]}}